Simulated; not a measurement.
{"formula": "La5Ga2Sn2", "space_group": "Cmce", "property": "plasma frequency and Fermi velocity", "method": {"name": "r²SCAN", "program": "The DFT code and BoltzTraP2 26.3.1", "known_error": "In our tests on 28 metals, its plasma frequencies missed the measured ones by 13% in the median and were mostly too high, most of all in the magnets Fe and FeSn, at 1.7 and 2.6 times the measured."}, "notes": ["BoltzTraP2 interpolated the bands from 1128 irreducible k-points. The sums over the Fermi surface are at 300 K, without spin–orbit coupling. The plasma frequency is Drude's, unscreened. All electrons are taken to have one mean free path λ, which isn't calculated. Correlations that make electrons heavier are left out."], "structure": {"cell": {"a": 16.495, "b": 8.373, "c": 8.349}, "sites": [["La", "4a", 0, 0, 0], ["La", "16g", 0.1374, 0.1765, 0.3279], ["Ga", "8f", 0, 0.1124, 0.612], ["Sn", "8d", 0.206, 0, 0]], "relaxed_in": "r²SCAN", "starting_structure": "a calculated one from the Alexandria database"}, "values": {"plasma_frequency_eV": 1.71, "rms_fermi_velocity_1e5_m_per_s": 2.41, "resistivity_times_mean_free_path_1e-16_ohm_m2": 44.3, "lowest_plasma_frequency_eV": 1.13, "highest_plasma_frequency_eV": 2.02, "resistivity_times_mean_free_path_along_best_axis_1e-16_ohm_m2": 32.6, "resistivity_times_mean_free_path_along_worst_axis_1e-16_ohm_m2": 87.5}, "ground_state": {"method": "r²SCAN", "program": "dft", "energy_above_hull_meV_per_atom": 59, "magnetic_order": "none"}, "notes_on_the_results": {"notes": ["The plasma frequency is 2.02 eV along b, 1.85 along c and 1.13 along a, with a root mean square of 1.71. On their own k-mesh, these sums have 0.62 states per eV and atom at the Fermi level.", "The resistivity times λ is 32.6 × 10⁻¹⁶ Ω m² along b, 38.9 along c and 87.5 along a, with a harmonic mean of 44.3."]}, "run_times": {"this_property": ["r²SCAN single point with band energies, 9 runs (18 atoms, 90 k-points): from 24 s (bands at 32 k-points) to 4.1 min (bands at 1,128 k-points) on 16 vCPUs (Intel Xeon), summing to 14 min.", "BoltzTraP2, band interpolation and Boltzmann transport, 5 runs (18 atoms, 12 bands): from 3 s (32 irreducible k-points) to 9 s (1,128 irreducible k-points) on 4 vCPUs (AMD EPYC), summing to 25 s.", "Together these used 3.8 vCPU-hours."]}}